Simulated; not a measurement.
{"formula": "CaWO4", "space_group": "Cmc2_1", "property": "Bader charges", "method": {"name": "r²SCAN, with Bader's analysis of the density", "program": "our DFT code", "known_error": "In our tests on over 100 crystals, our DFT code's and VASP's mean charges of an element differed by 0.01 e in the median, and by about 0.3 e at most, in perchlorates, where our DFT code's match a calculation with all the electrons."}, "notes": ["Sites are numbered by element in the order of the structure's list, and are given only where an element's atoms differ by 0.05 e or more.", "A Bader charge is not an oxidation state: in a salt it's usually smaller, and in an alloy it also counts how the atoms share the space.", "Our own script averages the atoms' charges, and gives any maximum of the density on a bond between two like atoms of a non-metal or metalloid to those atoms.", "The values leave out spin–orbit coupling.", "The remaining notes are on the crystal's structure and ground state.", "The gap in r²SCAN is typically 20 to 30% too narrow, by our tests."], "caution": "The crystal's structure or ground state is in some doubt; see the notes after the results.", "structure": {"cell": {"a": 3.822, "b": 14.762, "c": 5.465}, "sites": [["Ca", "4a", 0, 0.1806, 0], ["W", "4a", 0, 0.4105, 0.0505], ["O", "4a", 0, 0.0865, 0.5879], ["O", "4a", 0, 0.3059, 0.2566], ["O", "4a", 0, 0.3418, 0.7792], ["O", "4a", 0, 0.4785, 0.389]], "relaxed_in": "r²SCAN", "starting_structure": "a calculated one from the Alexandria database"}, "values": {"mean_charges_e": {"Ca": 1.65, "W": 3.17, "O": -1.21}, "charges_of_unlike_sites_e": {"O1": -1.2, "O2": -1.28, "O3": -1.15, "O4": -1.18}, "mean_basin_volumes_Å3": {"Ca": 12.3, "W": 8.7, "O": 14.0}}, "ground_state": {"method": "r²SCAN", "program": "our DFT code", "energy_above_hull_meV_per_atom": 102, "magnetic_order": "none"}, "notes_on_the_results": {"notes": ["The remaining notes are on the crystal's structure and ground state.", "The crystal lies 102 meV per atom above another structure of this formula, a measured one (COD 9009627) in space group I4_1/a."]}, "run_times": {"this_property": ["Our DFT code, r²SCAN single point with Bader charges (12 atoms, 288 k-points): 27 s on 4 vCPUs (AMD EPYC)."]}}